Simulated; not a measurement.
{"formula": "La2InSn", "space_group": "Amm2", "property": "magnetic ground state among collinear orders", "method": {"name": "r²SCAN", "program": "dft", "known_error": "On metals with no moment on V to Ni or in an f shell in our tests, it told rightly whether a magnet has a net moment or is an antiferromagnet in 4 of 7, gave moments to 7 of 18 that have no magnetic order, and made weak magnets' moments several times too large. Its competing phases and elements may have used any of our builds. Put on one zero, their energies agreed within 0.13 meV per atom in nine of ten, but about one magnetic run in fifty ended in another state."}, "notes": ["The moments are spins alone, and a site's is that within a sphere whose radius is about 0.4 of its atom's shortest bond.", "A label such as La1 counts that element's sites, in the structure's order.", "The values with spin–orbit coupling rest on a further run, with no atom moved and the spins started along c. All the others leave it out.", "The polarisation is averaged over about 0.1 eV.", "r²SCAN can give a metal moments that are too large, or that the real one lacks, and can choose the wrong order."], "caution": "Some of these results are doubtful; see the notes after them.", "values": {"magnetic_order": "ferromagnetic", "kind_of_order_is_decided_in_this_method": false, "net_moment_μB_per_formula_unit": 0.99, "magnetisation_T": 0.088, "site_moments_μB": {"La1": 0.18, "La2": 0.18}, "spin_polarisation_at_fermi_level_percent": 15, "with_spin_orbit": {"sizes_of_spin_moments_μB": {"La": 0.18}, "net_spin_moment_μB_per_formula_unit": 0.98}, "without_it_on_the_same_k_points": {"sizes_of_spin_moments_μB": {"La": 0.18}, "net_spin_moment_μB_per_formula_unit": 0.98}, "list_of_orders": [{"order": "parallel spins", "energy_meV_per_magnetic_atom": 0}, {"order": "no moments", "energy_meV_per_magnetic_atom": 28}]}, "structure": {"cell": {"a": 4.515, "b": 4.8, "c": 12.073}, "sites": [["La", "2a", 0, 0, 0], ["La", "2b", 0.5, 0, 0.279], ["In", "2a", 0, 0, 0.7191], ["Sn", "2b", 0.5, 0, 0.561]], "relaxed_in": "r²SCAN", "starting_structure": "a calculated one from the Alexandria database"}, "ground_state": {"method": "r²SCAN", "program": "dft", "energy_above_hull_meV_per_atom": 9}, "notes_on_the_results": {"notes": ["A rougher run with slight opposed spins ended close enough in energy to parallel spins that those may not be the lowest, so the kind of order isn't decided.", "By their coarse meshes of k-points, the list's energies can be several meV off.", "This is the lowest state found from 11 collinear starts. The list's distances and energies, per La, are from rougher runs with fewer k-points, on the structure relaxed from parallel spins. With the two compared states relaxed and with the full k-points, the best other state lies 25 meV per La higher. One rougher run, whose opposed spins are slight within the atomic spheres, ended 4.1 meV per La above parallel spins, and isn't counted among the other states. So parallel spins may lead by less or not at all."]}}